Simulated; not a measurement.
{"formula": "B18H16S2", "space_group": "P2_1/c", "property": "refractive index and optical absorption", "method": {"name": "r²SCAN+rVV10 by independent particles, moved to HSE06's gap, without excitons, local fields, phonons or spin–orbit coupling", "program": "dft", "known_error": "In our tests on three crystals of molecules or rare-gas atoms the refractive index was 6 to 9% too high, partly because their relaxed cells are denser than the measured ones."}, "notes": ["The onsets rest on HSE06's gap, which is too narrow in such crystals, and leave out excitons, which lower a real edge and so take back much of that error, or reverse it. In our two tests, that gap lay 0.3 and 0.4 eV above the measured edge of absorption.", "Coordinates of k are in the reciprocal axes of the conventional cell.", "The remaining notes are on the crystal's structure and ground state.", "In a crystal of molecules, the gap in r²SCAN+rVV10 was typically 35 to 45% narrower than by G₀W₀ in our tests."], "values": {"refractive_index_at_long_wavelengths": 1.89, "electronic_permittivity": 3.58, "refractive_index_at_589_nm": 1.94, "refractive_index_at_589_nm_by_polarisation": {"at 5° from a": 1.86, "along b": 1.9, "nearly perpendicular to the ab plane": 2.05}, "birefringence_at_long_wavelengths": 0.16, "birefringence_at_589_nm": 0.185, "abbe_number": 29, "onset_of_direct_absorption_at_1_per_μm_eV": 5.08, "onset_above_band_gap_eV": 0.02, "onset_of_direct_absorption_at_10_per_μm_eV": 5.18, "direct_absorption_at_589_nm_per_μm": 0, "efficiency_of_an_ideal_solar_cell_0.5_μm_thick_by_direct_absorption_percent": 0.0}, "structure": {"cell": {"a": 6.294, "b": 9.626, "c": 13.175, "beta": 113.15}, "sites": [["B", "4e", 0.0517, 0.241, 0.4661], ["B", "4e", 0.0666, 0.5755, 0.5259], ["B", "4e", 0.0701, 0.6491, 0.6505], ["B", "4e", 0.1739, 0.6714, 0.1518], ["B", "4e", 0.2203, 0.6586, 0.0274], ["B", "4e", 0.3388, 0.6606, 0.5198], ["B", "4e", 0.3364, 0.5822, 0.6409], ["B", "4e", 0.3396, 0.7015, 0.7371], ["B", "4e", 0.4402, 0.7381, 0.1423], ["H", "4e", 0.0577, 0.0993, 0.8126], ["H", "4e", 0.1341, 0.5671, 0.1895], ["H", "4e", 0.2441, 0.2004, 0.4997], ["H", "4e", 0.2447, 0.5527, 0.9878], ["H", "4e", 0.3709, 0.1902, 0.3283], ["H", "4e", 0.436, 0.0247, 0.1697], ["H", "4e", 0.4567, 0.6222, 0.4744], ["H", "4e", 0.4309, 0.6964, 0.8344], ["S", "4e", 0.0382, 0.7873, 0.9146]], "relaxed_in": "r²SCAN+rVV10", "starting_structure": "a measured one from the Crystallography Open Database"}, "ground_state": {"method": "r²SCAN+rVV10", "program": "dft", "energy_above_hull_meV_per_atom": 75, "magnetic_order": "none"}, "notes_on_the_results": {"notes": ["Every transition is moved up by 0.77 eV, which makes the least direct gap 5.08 eV, as in HSE06. That is also its band gap, to within 0.02 eV.", "The transition across r²SCAN+rVV10's least direct gap, at a point near k = (0.5, 0.17, 0), is weak: its Kane energy 2|p|²/m is 0.23 eV, as a mean over polarisations. The first transition at that point whose mean Kane energy is 1 eV or more lies 0.48 eV higher. But absorption is strong just above that gap, so the transition across the least direct gap doesn't describe the edge.", "The polarisations' onsets lie close together: their spread, from where one reaches 1 per μm to where all do, is 0.05 eV.", "Up to 12 eV, the mean ε₂, smoothed by 0.1 eV, has peaks of 4.3 at 5.7 eV, 3.3 at 6.9 eV and 7.1 at 9.5 eV.", "The remaining notes are on the crystal's structure and ground state.", "Its volume ends 6% smaller than in the measured structure from which it began. The calculation leaves out thermal and zero-point expansion."]}, "run_times": {"this_property": ["HSE06 single point with band energies (72 atoms, 12 k-points, bands at 9 k-points): 35 s on 32 vCPUs (AMD EPYC).", "r²SCAN+rVV10 single point with independent-particle optics (72 atoms, 30 k-points, 258 bands, k·p interpolation between the k-points): 45 s on 16 vCPUs (AMD EPYC).", "r²SCAN+rVV10 single point with independent-particle optics (72 atoms, 30 k-points, 1 k-point for the optics, 110 empty bands): 30 s on 16 vCPUs (AMD EPYC).", "Together these used 39 vCPU-minutes."]}}